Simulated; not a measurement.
{"formula": "Li3YBr6", "space_group": "C2", "property": "spin–orbit splittings at the band edges", "method": {"name": "r²SCAN with spin–orbit coupling", "program": "dft", "known_error": "In our tests on 11 semiconductors with no atom heavier than tellurium, r²SCAN's split-off energies were typically 5% under the measured ones (in Carrier and Wei, arXiv:cond-mat/0403409), while its gaps are usually too narrow, and its spin splittings have had only one test against measurement (Sakano et al., arXiv:1205.3005)."}, "notes": ["The bands, and so the gap, were made self-consistent with spin–orbit coupling, with no atom moved.", "Coordinates of k are in the reciprocal axes of the conventional cell.", "The remaining notes are on the crystal's structure and ground state.", "The gap of a halide in r²SCAN+rVV10 is typically 25 to 35% too narrow, by our tests."], "caution": "Some of these results are doubtful; see the notes after them.", "values": {"r²SCAN_gap_without_the_coupling_eV": 4.61, "r²SCAN_gap_with_the_coupling_eV": 4.45, "valence_top_at": "Γ", "conduction_bottom_at": "zone-boundary point k = (0.5, 0.5, −0.5)", "valence_spin_splitting_meV": 0, "valence_spin_splitting_coefficient_α_eV_Å": "under 0.05", "conduction_spin_splitting_meV": 0, "conduction_spin_splitting_coefficient_α_eV_Å": "under 0.05"}, "structure": {"cell": {"a": 6.816, "b": 11.812, "c": 6.762, "beta": 109.89}, "sites": [["Li", "2a", 0, 0, 0], ["Li", "2a", 0, 0.3388, 0], ["Li", "2b", 0, 0.5043, 0.5], ["Y", "2a", 0, 0.6692, 0], ["Br", "4c", 0.2425, 0.4991, 0.2527], ["Br", "4c", 0.2447, 0.1624, 0.2453], ["Br", "4c", 0.2462, 0.3394, 0.7599]], "relaxed_in": "r²SCAN+rVV10", "starting_structure": "a guess, made by putting other elements into another crystal's structure, and relaxing or resizing it with learned potentials"}, "ground_state": {"method": "r²SCAN+rVV10", "program": "dft", "energy_above_hull_meV_per_atom": 3, "magnetic_order": "none"}, "notes_on_the_results": {"notes": ["Without the coupling, the valence edge at Γ has three levels within 87 meV. With it, the second pair of levels there lies 52 meV lower than the first, and the third 409 meV lower. The closest fit to one threefold level has a split-off energy of 377 meV. That doesn't count as a value, since without the coupling another level lies only 232 meV beyond them, and may be among those pairs.", "Without the coupling, the conduction edge isn't a threefold level that lies clear of the other bands, so it gets no split-off energy.", "Spins at the valence edge: the band's two branches lie within 1 meV of each other. Near Γ they have no splitting that is linear in k, or one with a coefficient under 0.05 eV Å. The fit gives about 0.046, which is too small to be resolved here.", "Spins at the conduction edge: the band's two branches lie within 1 meV of each other. Near the zone-boundary point k = (0.5, 0.5, −0.5) they have no splitting that is linear in k, or one with a coefficient under 0.05 eV Å. The fit gives about 0.023, which is too small to be resolved here."]}, "run_times": {"this_property": ["r²SCAN single point, 2 runs (10 atoms): 12 s (36 k-points) and 24 s (180 k-points) on 4 vCPUs (Intel Xeon).", "r²SCAN single point with band energies, 2 runs (10 atoms, 36 k-points): 18 s (bands at 18 k-points) and 25 s (bands at 68 k-points) on 4 vCPUs (Intel Xeon).", "r²SCAN+SOC single point with band energies (10 atoms, 36 k-points, with a search for the band edges over many further k-points): 32 s on 16 vCPUs (Intel Xeon).", "Together these used 14 vCPU-minutes."]}}